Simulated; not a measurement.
{"formula": "Hf3GaC", "space_group": "Cmcm", "property": "phonon spectrum", "method": {"name": "harmonic phonons by finite displacements in r²SCAN", "program": "The DFT code for the forces and phonopy 4.13 for the interpolation, with our own scripts for the force constants and sums", "known_error": "In our tests on crystals that r²SCAN makes metals without moments, the entropy at 298 K was typically 2% from the measured one and at worst 13% too low (13 crystals), the highest optical frequency at Γ, without any longitudinal shift, typically 4% and at worst 14% (14), and the zone's boundary wasn't tested."}, "notes": ["The force constants are from frozen waves at 12 distinct wavevectors, on a superlattice that is at least 15 Å across.", "The k-mesh stands for a supercell 42 Å across, and not the 48 or more that we aim at in a metal, to keep within our limits on one calculation's memory and time.", "The electrons are smeared by 0.15 eV, which weakens any anomaly that comes from the Fermi surface.", "The sums over the modes are given whether or not the crystal survives to each temperature, and leave out anharmonicity, thermal expansion and the electrons' part.", "The k-points can move a metal's low modes far: in our tests a denser mesh raised one by half in one metal, and made a large imaginary one real in another.", "An instability that the Fermi surface causes between the calculated wavevectors could be missed, as could a weak one to a uniform strain.", "The Debye temperature is that of a Debye spectrum with the same mean frequency, and can lie far from the usual one, which rests on the sound waves.", "The dispersion's lines are in the reciprocal axes of the conventional cell, and run from Γ up to the wave that doubles the primitive cell. A point with * is interpolated, which is least sure for the lowest branches, and can make a real mode imaginary.", "Wavevectors q are in the reciprocal axes of the conventional cell. After ≡ comes the shortest equivalent one.", "The values leave out spin–orbit coupling."], "values": {"has_imaginary_modes": false, "highest_frequency_cm-1": 597, "optical_frequencies_at_gamma_cm-1": [90, 90, 99, 107, 118, 118, 123, 129, 132, 137, 137, 143, 146, 168, 169, 172, 180, 194, 198, 203, 208, 538, 549, 557, 577, 582, 597], "frequencies_at_zone_boundary_cm-1": {"q = (0, 0, 1/2)": [54, 54, 57, 57, 84, 84, 109, 109, 125, 125, 128, 128, 140, 140, 144, 144, 170, 170, 174, 174, 197, 197, 206, 206, 545, 545, 575, 575, 578, 578], "q = (1, 0, 1/2) ≡ (0, 1, 1/2)": [60, 60, 90, 90, 91, 91, 114, 114, 116, 116, 131, 131, 133, 133, 144, 144, 164, 164, 172, 172, 195, 195, 205, 205, 514, 514, 571, 571, 576, 576], "q = (1/2, 1/2, 0)": [70, 75, 94, 96, 109, 111, 114, 123, 124, 129, 129, 133, 134, 135, 154, 156, 164, 173, 181, 182, 183, 186, 191, 192, 511, 528, 549, 572, 588, 596], "q = (1, 0, 0) ≡ (0, 1, 0)": [70, 73, 75, 79, 90, 101, 105, 106, 108, 125, 125, 131, 134, 141, 142, 146, 158, 172, 172, 175, 192, 199, 203, 207, 508, 519, 556, 571, 581, 592], "q = (1/2, 1/2, 1/2)": [77, 77, 92, 92, 116, 116, 119, 119, 123, 123, 129, 129, 139, 139, 158, 158, 168, 168, 182, 182, 187, 187, 188, 188, 518, 518, 571, 571, 582, 582]}, "dispersion_cm-1": {"(ζ, 0, 0)": {"ζ = 0": [0, 0, 0, 90, 90, 99, 107, 118, 119, 123, 129, 132, 137, 137, 143, 146, 168, 169, 172, 180, 194, 198, 203, 208, 538, 549, 557, 577, 582, 597], "ζ = 1/2*": [78, 82, 86, 100, 106, 108, 115, 117, 124, 125, 127, 130, 136, 146, 150, 159, 164, 173, 181, 181, 185, 186, 190, 192, 511, 529, 549, 573, 588, 596], "ζ = 1": [70, 73, 75, 79, 90, 101, 105, 106, 108, 125, 125, 131, 134, 141, 142, 146, 158, 172, 172, 175, 192, 199, 203, 207, 508, 519, 556, 571, 581, 592]}, "(0, ζ, 0)": {"ζ = 0": [0, 0, 0, 90, 90, 99, 107, 118, 119, 123, 129, 132, 137, 137, 143, 146, 168, 169, 172, 180, 194, 198, 203, 208, 538, 549, 557, 577, 582, 597], "ζ = 1/2*": [43, 49, 56, 82, 95, 100, 102, 112, 113, 126, 130, 133, 137, 139, 140, 145, 169, 170, 170, 174, 195, 197, 203, 207, 526, 534, 554, 574, 582, 595], "ζ = 1": [70, 73, 75, 79, 90, 101, 105, 106, 108, 125, 125, 131, 134, 141, 142, 146, 158, 172, 172, 175, 192, 199, 203, 207, 508, 519, 556, 571, 581, 592]}, "(0, 0, ζ)": {"ζ = 0": [0, 0, 0, 90, 90, 99, 107, 118, 119, 123, 129, 132, 137, 137, 143, 146, 168, 169, 172, 180, 194, 198, 203, 208, 538, 549, 557, 577, 582, 597], "ζ = 1/4*": [28, 29, 46, 76, 82, 99, 109, 119, 119, 121, 127, 131, 137, 140, 144, 144, 169, 170, 171, 178, 195, 198, 204, 208, 541, 548, 561, 577, 581, 590], "ζ = 1/2": [54, 54, 57, 57, 84, 84, 109, 109, 125, 125, 128, 128, 140, 140, 144, 144, 170, 170, 174, 174, 197, 197, 206, 206, 545, 545, 575, 575, 578, 578]}}, "density_of_states": {"bin_width_cm-1": 40, "percent_of_modes": [0, 7, 19, 27, 24, 2, 0, 0, 0, 0, 0, 0, 2, 6, 12]}, "mean_frequency_cm-1": 222, "mean_frequency_by_element_cm-1": {"Hf": 130, "Ga": 167, "C": 552}, "debye_temperature_of_the_mean_frequency_K": 425, "widest_gap_cm-1": 300, "branch_groups": [{"branches": 24, "range_cm-1": [0, 208], "kinetic_energy_percent": {"Hf": 75, "Ga": 25}}, {"branches": 6, "range_cm-1": [508, 597], "kinetic_energy_percent": {"C": 98}}], "zero_point_energy_meV_per_atom": 41.2, "vibrational_free_energy_meV_per_atom": {"50 K": 41, "100 K": 37, "200 K": 20, "298 K": -8, "600 K": -132, "1000 K": -356}, "vibrational_entropy_J_per_K_mol_atoms": {"50 K": 3.0, "100 K": 10.5, "200 K": 22.5, "298 K": 30.9, "600 K": 47.1, "1000 K": 59.6}, "isochoric_heat_capacity_J_per_K_mol_atoms": {"50 K": 6.9, "100 K": 14.6, "200 K": 19.8, "298 K": 22.0, "600 K": 24.1, "1000 K": 24.6}, "isochoric_specific_heat_at_298_K_J_per_g_K": 0.178, "mean_on_site_force_constant_N_per_m": {"Hf": 201, "Ga": 121, "C": 219}, "rms_displacement_along_one_axis_at_298_K_Å": {"Hf": 0.06, "Ga": 0.074, "C": 0.065}, "rms_displacement_along_one_axis_at_0_K_Å": {"Hf": 0.029, "Ga": 0.04, "C": 0.052}, "rms_displacement_by_axis_at_298_K_Å": {"Hf": {"a": 0.059, "b": 0.061, "c": 0.059}, "Ga": {"a": 0.081, "b": 0.072, "c": 0.067}, "C": {"a": 0.062, "b": 0.068, "c": 0.063}}}, "structure": {"cell": {"a": 3.366, "b": 11.342, "c": 8.88}, "sites": [["Hf", "4c", 0, 0.0477, 0.25], ["Hf", "8f", 0, 0.371, 0.046], ["Ga", "4c", 0, 0.748, 0.25], ["C", "4a", 0, 0, 0]], "relaxed_in": "r²SCAN", "starting_structure": "a calculated one, made by putting other elements into a structure from the Materials Project or the Crystallography Open Database and relaxing it with the learned potential PET-OMat"}, "ground_state": {"method": "r²SCAN", "program": "dft", "energy_above_hull_meV_per_atom": 0, "magnetic_order": "none"}, "notes_on_the_results": {"notes": ["The zone's boundary is listed only where a wave doubles the cell. The softest mode there has 90% of its kinetic energy on Hf, and moves the atoms mostly along b."]}, "run_times": {"this_property": ["r²SCAN single point, 88 runs: from 14 s (10 atoms, 384 k-points) to 14 min (60 atoms, 64 k-points) on 16 vCPUs, summing to 4.6 h.", "phonopy, phonon spectrum and thermal properties from given force constants (10 atoms): 2 s on 4 vCPUs (AMD EPYC).", "phonopy, phonon density of states from given force constants (10 atoms): 1 s on 4 vCPUs (AMD EPYC).", "phonopy, phonon dispersion from given force constants (10 atoms): 1 s on 4 vCPUs (AMD EPYC).", "Together these used 73 vCPU-hours."]}}